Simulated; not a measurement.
{"formula": "Ag5GaSn", "space_group": "C2/c", "property": "plasma frequency and Fermi velocity", "method": {"name": "r²SCAN", "program": "The DFT code and BoltzTraP2 26.3.1", "known_error": "In our tests on 28 metals, its plasma frequencies missed the measured ones by 13% in the median and were mostly too high, most of all in the magnets Fe and FeSn, at 1.7 and 2.6 times the measured."}, "notes": ["BoltzTraP2 interpolated the bands from 4608 irreducible k-points. The sums over the Fermi surface are at 300 K, without spin–orbit coupling. The plasma frequency is Drude's, unscreened. All electrons are taken to have one mean free path λ, which isn't calculated. Correlations that make electrons heavier are left out.", "The remaining notes are on the crystal's structure and ground state.", "r²SCAN puts grey tin, the reference for Sn, about 0.1 eV per atom too far below white tin, the metal (against the real difference in Mehl et al., arXiv:2010.07168). So a metal's formation energy can be about 0.1 eV too high for each Sn atom, as our fit to measured intermetallics also finds, with a wide scatter. That changes its energy above the hull only where elemental Sn is a competing phase."], "structure": {"cell": {"a": 12.451, "b": 7.809, "c": 5.341, "beta": 98.94}, "sites": [["Ag", "4e", 0, 0.6039, 0.25], ["Ag", "8f", 0.1007, 0.0613, 0.6438], ["Ag", "8f", 0.1842, 0.4011, 0.4937], ["Ga", "4e", 0, 0.2504, 0.25], ["Sn", "4c", 0.25, 0.25, 0]], "relaxed_in": "r²SCAN", "starting_structure": "a calculated one from the Alexandria database"}, "values": {"plasma_frequency_eV": 5.72, "rms_fermi_velocity_1e5_m_per_s": 9.06, "resistivity_times_mean_free_path_1e-16_ohm_m2": 14.7, "lowest_plasma_frequency_eV": 4.91, "highest_plasma_frequency_eV": 6.41, "resistivity_times_mean_free_path_along_best_axis_1e-16_ohm_m2": 12.5, "resistivity_times_mean_free_path_along_worst_axis_1e-16_ohm_m2": 18.5}, "ground_state": {"method": "r²SCAN", "program": "dft", "energy_above_hull_meV_per_atom": 38, "magnetic_order": "none"}, "notes_on_the_results": {"notes": ["The plasma frequency is 6.41 eV at 29° from [101], 5.72 along b and 4.91 at 15° from [10−1], with a root mean square of 5.72. On their own k-mesh, these sums have 0.28 states per eV and atom at the Fermi level.", "The resistivity times λ is 12.5 × 10⁻¹⁶ Ω m² at 30° from [101], 14.4 along b and 18.5 at 14° from [10−1], with a harmonic mean of 14.7."]}, "run_times": {"this_property": ["r²SCAN single point with band energies, 16 runs (14 atoms, 189 k-points): from 22 s (bands at 320 k-points) to 1.8 min (bands at 604 k-points) on 16 vCPUs, summing to 14 min.", "BoltzTraP2, band interpolation and Boltzmann transport, 4 runs (14 atoms, 4 bands): from 7 s (95 irreducible k-points) to 26 s (1,814 irreducible k-points) on 4 vCPUs (AMD EPYC), summing to 48 s.", "BoltzTraP2, band interpolation and Boltzmann transport (14 atoms, 4 bands, 4,608 irreducible k-points): 47 s on 32 vCPUs (AMD EPYC).", "Together these used 4.3 vCPU-hours."]}}